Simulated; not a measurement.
{"material": "amorphous SiO₂/largely crystalline HfO₂ with an oxide layer of 75% Ag and 25% Sr", "family": "dipole layers between amorphous silica and largely crystalline hafnia", "design": {"dopant": "Ag", "codopant": "Sr", "share": 25}, "added_cations_1e14_per_cm2": {"Ag": 5.44, "Sr": 1.81}, "method": "Learned potentials made this structure. NEP89 quenched the two films, and PET-MAD relaxed them, and then, with every mass set to 25 u, melted the middle of the stack at 5000 K, held it at 3200 K for 4.5 ps, cooled it to 1400 K in 9 ps and then to 100 K, and relaxed it. r²SCAN at 500 eV (PAW, Γ point, dipole correction) then relaxed it for up to 12 steps, towards 0.12 eV/Å. Atoms tagged 0 stayed where the potentials put them, and those tagged 2 moved as one body. The undoped stacks' and crystalline oxides' values were calculated beforehand in the DFT code, with the same PAW files. A threshold shift is the vacuum step of a blank, which is the same stack with a layer of HfO₂, less this stack's.", "check_against_measurements": "This method missed its check: for six elements, differences between mean shifts were 0.32 V off, where 0.25 was allowed and predicting no change gives 0.44. That supports a large change's direction, and not its size. The other quantities are unchecked. No measured shift was compared for Ag. Measured with Sr alone, in other stacks: the most negative of five caps of unknown dose (Kirsch et al., Applied Physics Letters, 2008), whose shifts were 0.25 to 0.6 V in size (Sivasubramani et al., VLSI Symposium 2007).", "limits": "There is no silicon channel, gate metal or fixed charge, and the layer was put at the interface by hand. The potentials have no explicit long-range electrostatics. PET-MAD's energies favour large dipoles more than r²SCAN's do, so it probably exaggerates differences between layers. The slab's free faces can set its gap. The melt's height is fixed by an assumed volume for each oxide, which the added thickness mostly repeats.", "note": "This is one small glass. Its step scatters from glass to glass by 0.6 to 1.2 V, depending on the layer, so only the mean of many is a prediction. A state's shares are as the DFT code divides it among the atoms, and another division would give other shares.", "zero_of_the_shifts": "The blank only adds HfO₂ to HfO₂, which should shift nothing, yet its vacuum step lies 0.26 ± 0.05 V from that of the stack with no layer, for an unknown cause. So the zero of these shifts is unsure by about that much, and those from the blank were mostly more negative than the measured ones.", "threshold_shift_of_all_cells_V": {"mean": -1.051, "standard_error": 0.075, "cells": 123, "mean_from_the_stack_with_no_layer": -0.787}, "r2SCAN": {"vacuum_step_hafnia_less_silica_eV": -1.983, "slab_gap_eV": 1.691, "highest_filled_state_shares": {"Si": 0.03, "O": 0.56, "Hf": 0.0, "Ag": 0.4, "Sr": 0.0}, "lowest_empty_state_shares": {"Si": 0.02, "O": 0.34, "Hf": 0.03, "Ag": 0.58, "Sr": 0.03}, "threshold_shift_V": 0.443, "largest_force_left_eV_per_angstrom": 0.119, "dopants": {"Ag": {"effective_coordination_number": 2.15, "oxygen_bond_angstrom": 2.166, "share_of_its_oxygens_on_Si": 0.6, "share_of_its_oxygens_on_Hf": 0.5}, "Sr": {"effective_coordination_number": 4.53, "oxygen_bond_angstrom": 2.429, "share_of_its_oxygens_on_Si": 0.78, "share_of_its_oxygens_on_Hf": 0.44}}, "Si_O_Si_bridges": 39, "oxygens_on_one_Si": 17, "O_O_bonds": 0}, "structure_from_the_learned_potentials": {"cell_angstrom": [10.5, 10.5, 29.0], "elements": "Si O Si O O O O Si Si Si O Si Si O O O O O Si O O O Si Si O O Si O O Si Si O Si O O O O O Si O O Si O O O O O Si Si O O O O Si Si O O O O O O Si Si O O O O Si O Si O O O Hf Hf O Hf Hf O Hf Hf O O O O O O O O O Hf Hf Hf O O O O O O O Hf Hf Hf Hf O O O O Hf O O O Hf O O Hf O O O O O Hf O O O O O Hf O O O O Hf O Hf Hf Hf Hf O O O O O Hf Ag Ag O Sr O O Ag Ag Ag Ag O Sr O", "tags": "1111100100001101100111010101011000010011100001010010110000011100101110112221112112112111112221111212111212121111121222121121221211121111121112211111111111111", "positions_angstrom": [[7.156, 6.807, 9.931], [9.323, 2.27, 15.649], [1.768, 4.241, 10.564], [5.015, 10.437, 10.732], [7.312, 0.345, 9.915], [4.228, 0.771, 6.035], [3.615, 0.023, 8.389], [10.27, 6.541, 10.204], [8.544, 1.323, 6.151], [1.654, 8.799, 6.655], [7.317, 7.693, 6.132], [6.32, 3.353, 6.187], [9.814, 3.72, 12.037], [9.979, 2.429, 11.048], [10.498, 6.438, 8.576], [6.307, 6.037, 11.052], [0.26, 4.976, 11.037], [3.289, 8.769, 6.486], [4.272, 9.977, 7.004], [6.751, 8.374, 9.968], [3.24, 0.381, 14.2], [6.557, 0.39, 16.086], [1.027, 1.058, 5.866], [5.392, 3.107, 9.039], [3.034, 5.487, 8.052], [4.042, 2.247, 9.473], [7.544, 6.204, 6.775], [8.71, 6.678, 10.451], [8.376, 9.32, 8.015], [4.395, 3.897, 14.978], [0.161, 3.01, 15.056], [3.107, 3.1, 7.161], [0.102, 6.146, 6.996], [7.594, 2.522, 5.602], [7.888, 10.376, 5.735], [1.974, 3.067, 11.567], [9.104, 5.886, 6.468], [1.35, 9.315, 8.197], [4.799, 1.543, 10.749], [9.816, 0.107, 9.944], [0.647, 7.629, 10.944], [2.081, 4.222, 7.696], [1.308, 1.248, 7.472], [0.946, 4.78, 6.689], [2.177, 1.953, 5.088], [6.135, 2.552, 10.427], [8.712, 1.345, 7.795], [6.512, 9.723, 10.778], [7.343, 9.203, 6.735], [6.665, 4.953, 6.194], [4.025, 3.75, 16.575], [1.139, 9.95, 5.608], [6.858, 9.56, 12.342], [3.965, 5.796, 9.335], [8.544, 0.18, 8.919], [5.803, 9.532, 7.127], [6.145, 2.661, 7.665], [0.892, 7.412, 6.347], [7.179, 6.339, 8.353], [8.381, 4.242, 12.277], [1.397, 3.74, 9.075], [0.3, 1.008, 10.902], [2.012, 0.276, 8.583], [4.918, 3.121, 5.35], [3.001, 5.281, 10.607], [10.025, 1.533, 5.506], [1.709, 0.837, 10.038], [8.881, 2.063, 17.209], [5.152, 4.672, 9.124], [3.613, 2.255, 5.861], [4.379, 7.296, 9.449], [7.397, 2.834, 17.202], [2.02, 9.653, 22.063], [9.026, 7.982, 23.193], [0.287, 5.545, 21.585], [0.319, 6.125, 19.591], [9.014, 2.606, 21.073], [2.093, 0.133, 15.862], [9.035, 4.556, 22.091], [3.779, 4.458, 18.441], [5.551, 7.441, 19.223], [7.276, 6.737, 23.321], [3.151, 3.613, 14.029], [7.295, 1.363, 20.857], [5.524, 1.59, 22.768], [3.88, 8.633, 19.622], [7.233, 8.644, 19.456], [5.362, 3.115, 18.723], [5.132, 5.274, 14.528], [5.612, 8.328, 17.363], [3.767, 0.254, 22.6], [7.268, 0.254, 22.612], [5.523, 7.99, 23.187], [1.48, 8.896, 14.982], [3.785, 3.67, 20.525], [4.359, 1.905, 12.24], [2.029, 1.068, 19.43], [3.778, 9.176, 23.903], [5.589, 5.643, 17.969], [9.026, 1.586, 22.784], [0.371, 0.086, 18.801], [2.421, 1.926, 13.152], [3.725, 0.021, 18.91], [3.787, 5.549, 21.584], [8.928, 5.56, 17.951], [2.025, 1.59, 22.766], [7.259, 6.19, 19.69], [2.015, 7.083, 21.387], [7.202, 4.525, 18.379], [4.084, 1.098, 20.721], [5.685, 0.464, 18.528], [3.74, 6.144, 19.645], [1.999, 2.669, 20.81], [5.537, 4.562, 22.08], [0.85, 0.626, 12.372], [0.266, 0.252, 22.61], [5.517, 7.082, 21.381], [3.776, 6.735, 23.324], [0.516, 4.237, 16.054], [0.272, 9.172, 23.912], [2.101, 9.36, 18.023], [7.12, 9.72, 17.638], [7.266, 9.175, 23.912], [9.679, 2.976, 18.308], [2.036, 4.56, 22.082], [0.277, 6.731, 23.33], [7.377, 3.762, 20.284], [7.291, 5.546, 21.583], [1.976, 3.64, 18.777], [3.67, 0.845, 16.986], [0.079, 3.48, 13.484], [5.525, 9.655, 22.051], [5.478, 1.898, 16.918], [0.125, 8.642, 19.416], [0.39, 4.645, 18.008], [8.955, 7.401, 19.148], [5.593, 2.584, 20.959], [2.022, 7.985, 23.192], [5.48, 2.643, 14.926], [8.647, 8.334, 17.366], [10.406, 1.043, 20.686], [9.029, 7.079, 21.385], [9.02, 9.649, 22.066], [2.012, 7.575, 19.231], [10.211, 8.507, 16.035], [5.305, 6.932, 15.785], [2.081, 6.12, 17.737], [5.603, 0.379, 13.867], [8.727, 0.616, 17.979], [0.542, 0.704, 16.985], [6.317, 7.447, 12.755], [1.002, 8.634, 12.845], [2.211, 6.992, 15.754], [2.644, 8.207, 10.28], [1.331, 1.873, 14.944], [6.106, 4.148, 12.388], [0.242, 3.612, 20.643]]}, "structure_after_r2SCAN": {"cell_angstrom": [10.5, 10.5, 29.0], "elements": "Si O Si O O O O Si Si Si O Si Si O O O O O Si O O O Si Si O O Si O O Si Si O Si O O O O O Si O O Si O O O O O Si Si O O O O Si Si O O O O O O Si Si O O O O Si O Si O O O Hf Hf O Hf Hf O Hf Hf O O O O O O O O O Hf Hf Hf O O O O O O O Hf Hf Hf Hf O O O O Hf O O O Hf O O Hf O O O O O Hf O O O O O Hf O O O O Hf O Hf Hf Hf Hf O O O O O Hf Ag Ag O Sr O O Ag Ag Ag Ag O Sr O", "tags": "1111100100001101100111010101011000010011100001010010110000011100101110112221112112112111112221111212111212121111121222121121221211121111121112211111111111111", "positions_angstrom": [[7.135, 6.824, 9.923], [9.192, 2.295, 15.599], [1.733, 4.256, 10.552], [5.016, 10.451, 10.779], [7.3, 0.359, 9.901], [4.228, 0.771, 6.035], [3.615, 0.023, 8.389], [10.238, 6.555, 10.19], [8.544, 1.323, 6.151], [1.654, 8.799, 6.655], [7.317, 7.693, 6.132], [6.32, 3.353, 6.187], [9.748, 3.741, 11.966], [9.938, 2.446, 10.992], [10.498, 6.438, 8.576], [6.273, 6.082, 11.057], [0.218, 4.989, 11.011], [3.289, 8.769, 6.486], [4.272, 9.977, 7.004], [6.726, 8.391, 9.948], [3.145, 0.404, 14.218], [6.388, 0.369, 16.044], [1.027, 1.058, 5.866], [5.384, 3.104, 9.036], [3.034, 5.487, 8.052], [4.027, 2.249, 9.461], [7.544, 6.204, 6.775], [8.684, 6.698, 10.447], [8.376, 9.32, 8.015], [4.285, 3.909, 14.938], [0.034, 3.033, 15.003], [3.107, 3.1, 7.161], [0.102, 6.146, 6.996], [7.594, 2.522, 5.602], [7.888, 10.376, 5.735], [1.904, 3.079, 11.556], [9.104, 5.886, 6.468], [1.35, 9.315, 8.197], [4.77, 1.555, 10.746], [9.805, 0.098, 9.949], [0.606, 7.644, 10.932], [2.081, 4.222, 7.696], [1.308, 1.248, 7.472], [0.946, 4.78, 6.689], [2.177, 1.953, 5.088], [6.114, 2.545, 10.435], [8.712, 1.345, 7.795], [6.515, 9.734, 10.77], [7.343, 9.203, 6.735], [6.665, 4.953, 6.194], [3.886, 3.783, 16.528], [1.139, 9.95, 5.608], [6.885, 9.556, 12.329], [3.954, 5.797, 9.339], [8.544, 0.18, 8.919], [5.803, 9.532, 7.127], [6.145, 2.661, 7.665], [0.892, 7.412, 6.347], [7.179, 6.339, 8.353], [8.312, 4.257, 12.184], [1.385, 3.744, 9.067], [0.276, 1.032, 10.877], [2.012, 0.276, 8.583], [4.918, 3.121, 5.35], [2.983, 5.274, 10.607], [10.025, 1.533, 5.506], [1.695, 0.84, 10.038], [8.763, 2.056, 17.16], [5.144, 4.668, 9.147], [3.613, 2.255, 5.861], [4.362, 7.3, 9.45], [7.268, 2.818, 17.174], [1.859, 9.671, 22.015], [8.865, 8.0, 23.146], [0.126, 5.563, 21.537], [0.164, 6.134, 19.546], [8.856, 2.618, 21.024], [1.943, 0.181, 15.833], [8.874, 4.574, 22.043], [3.631, 4.461, 18.39], [5.386, 7.442, 19.168], [7.115, 6.755, 23.273], [3.032, 3.654, 13.999], [7.136, 1.371, 20.818], [5.363, 1.608, 22.72], [3.72, 8.636, 19.575], [7.068, 8.641, 19.411], [5.204, 3.11, 18.677], [5.077, 5.258, 14.5], [5.443, 8.335, 17.316], [3.606, 0.272, 22.552], [7.107, 0.272, 22.564], [5.362, 8.008, 23.139], [1.303, 8.963, 14.963], [3.633, 3.679, 20.49], [4.281, 1.922, 12.223], [1.874, 1.075, 19.412], [3.617, 9.194, 23.856], [5.429, 5.643, 17.93], [8.865, 1.604, 22.736], [0.218, 0.103, 18.76], [2.344, 1.94, 13.131], [3.573, 0.03, 18.881], [3.626, 5.566, 21.536], [8.772, 5.544, 17.923], [1.864, 1.608, 22.718], [7.095, 6.187, 19.64], [1.854, 7.101, 21.339], [7.04, 4.518, 18.332], [3.936, 1.107, 20.677], [5.543, 0.458, 18.503], [3.575, 6.15, 19.596], [1.844, 2.69, 20.757], [5.376, 4.58, 22.032], [0.785, 0.658, 12.364], [0.104, 0.27, 22.563], [5.356, 7.1, 21.333], [3.615, 6.753, 23.276], [0.375, 4.251, 16.019], [0.111, 9.19, 23.864], [1.934, 9.387, 17.988], [6.96, 9.723, 17.596], [7.105, 9.193, 23.864], [9.552, 2.961, 18.275], [1.874, 4.578, 22.034], [0.116, 6.749, 23.282], [7.215, 3.767, 20.24], [7.13, 5.564, 21.535], [1.82, 3.665, 18.747], [3.507, 0.886, 16.992], [-0.037, 3.509, 13.444], [5.364, 9.673, 22.004], [5.33, 1.887, 16.872], [-0.048, 8.649, 19.354], [0.234, 4.651, 17.961], [8.793, 7.4, 19.091], [5.435, 2.594, 20.911], [1.861, 8.003, 23.144], [5.339, 2.628, 14.904], [8.473, 8.309, 17.311], [10.232, 1.049, 20.638], [8.868, 7.097, 21.338], [8.859, 9.667, 22.018], [1.847, 7.589, 19.178], [10.03, 8.509, 15.974], [5.166, 6.963, 15.703], [1.915, 6.152, 17.686], [5.5, 0.343, 13.793], [8.573, 0.606, 17.921], [0.396, 0.781, 16.975], [6.266, 7.475, 12.776], [0.907, 8.645, 12.808], [2.118, 7.083, 15.717], [2.612, 8.17, 10.288], [1.211, 1.903, 14.908], [6.038, 4.182, 12.344], [0.083, 3.623, 20.611]]}, "run_times": ["melt and quench of 2 cells with the learned potential PET-MAD, 64 runs (157 atoms): 2,708 to 5,599 s each on 4 vCPUs (AMD EPYC, Intel Xeon).", "r²SCAN relaxation, 125 runs (157 atoms): 108 to 845 s each on 16 vCPUs (AMD EPYC, Intel Xeon).", "HSE06 single point, 4 runs (157 atoms): 424 to 968 s each on 16 vCPUs (AMD EPYC, Intel Xeon)."]}